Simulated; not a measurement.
{"formula": "Zr2Co2In", "space_group": "Cmmm", "property": "magnetic moments under pressure", "method": {"name": "r²SCAN, from cells of slightly less and more volume with the shape and atoms relaxed, at 0 K", "program": "dft", "known_error": "In our tests of r²SCAN on three strongly magnetic metals, the net moment's fall with pressure was within 12% of the measured one in two of them, but three times too small in YFe₂, and in 29 crystals whose d ln m/d ln V was 1 or more, another meta-GGA found no magnetic order in half, and typically differed by a factor of two in the rest."}, "notes": ["The remaining notes are on the crystal's structure and ground state.", "r²SCAN puts the magnetic metals Cr, Fe and Co too low in energy beside many of their compounds, so one that has been made can seem unstable, most of all where that element is among its competing phases.", "A non-collinear magnetic order, of which none was calculated, may be lower.", "r²SCAN can give a metal moments that are too large, or that the real one lacks, and can choose the wrong order."], "caution": "The crystal's structure or ground state is in some doubt; see the notes after the results.", "structure": {"cell": {"a": 3.892, "b": 13.665, "c": 3.332}, "sites": [["Zr", "4i", 0, 0.1412, 0], ["Co", "4j", 0, 0.3017, 0.5], ["In", "2c", 0.5, 0, 0.5]], "relaxed_in": "r²SCAN", "starting_structure": "a calculated one from the Alexandria database"}, "values": {"log_moment_slope_with_log_volume": 1.4, "hydrostatic_bulk_modulus_GPa": 115}, "ground_state": {"method": "r²SCAN", "program": "dft", "energy_above_hull_meV_per_atom": 27, "magnetic_order": "antiferromagnetic"}, "notes_on_the_results": {"notes": ["With 2% less and more volume (steps of 0.02 in ln V), and the shape and atoms relaxed, in the same magnetic order, the pressure changes by +2.40 and −2.18 GPa, which is a bulk modulus of 115 GPa. Each 1% of volume changes a by 0.38%, b by 0.30% and c by 0.32%.", "The integral of the spin density's size, which is 0.60 μB per atom, changes by −2.88% when squeezed and by +2.73% when stretched, so d ln m/d ln V is 1.40.", "The remaining notes are on the crystal's structure and ground state.", "Another structure of this formula, one from the Materials Project in space group P4/mbm, lies 26 meV per atom below the crystal.", "In its magnetic order, a distortion strains the crystal by up to 0.5% and shifts atoms by up to 0.03 Å, which is averaged out in the structure that is given."]}, "run_times": {"this_property": ["r²SCAN relaxation in a fixed cell, 7 runs (10 atoms, 480 k-points, spin-polarised): from 12 s (2 steps) to 63 s (4 steps) on 16 vCPUs, summing to 5.0 min."]}}